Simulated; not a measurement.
{"subject": "Diffusion of one Mo adatom on graphene under 1.5% of biaxial tension", "series": ["Adatoms on graphene under 1.5% of biaxial tension, in which the adatom changes", "Mo adatoms on graphene, under strain, in which the biaxial strain changes"], "substrate": "The cell has C₅₀ and one adatom, in 12.46 × 12.46 Å at 60°, and is 15.5 Å high. The sheet is free-standing, with no atom held, and its unstrained r²SCAN+rVV10 lattice constant is 2.455 Å. The clean slab was relaxed in each semilocal method, also from one random shake, which found nothing lower by over 0.02 eV.", "method": {"r²SCAN+rVV10": "Plane-wave PAW in the DFT code, with a cutoff of 450 eV (the middle of a smooth one), 4 × 4 k-points centred on Γ, Gaussian smearing of 0.05 eV extrapolated to zero, and a dipole correction. Spin is collinear, with a free moment. Each site and saddle is converged to 0.03 eV/Å on DFT's own forces, and each saddle's DFT curvature along its path is negative or nearly zero, unless a doubt says otherwise. Forces had an SCF tolerance of 1e-6 eV an atom, which is looser than the default. Each energy had the default, and the program's search for lower electronic states.", "rev-vdW-DF2": "Converged in the same way at its own lattice constant (+0.4%), with a cutoff of 420 eV. r²SCAN+rVV10's points didn't give its barriers, so it had a search of its own, from those paths.", "PBEsol": "Converged in the same way at its own lattice constant (+0.2%), with a cutoff of 420 eV. r²SCAN+rVV10's points didn't give its barriers, so it had a search of its own, from those paths.", "search": "The learned potential PET-MAD-S v1.6.0 and then PET-OMat-S v1.0.0, corrected to this case's 38 r²SCAN+rVV10 points, proposed the structures. From 4 unlike places it found 2 sites and traced 1 path between sites. Exchange with the surface's atoms isn't covered. Every energy here is DFT's, but which sites a saddle joins, and the stability of each point in other directions, rest on that corrected potential.", "left_out": "The energies have no zero-point or thermal part, and no spin–orbit coupling. The cell is neutral, and the surface has no defects but those named."}, "known_errors": ["Against 87 measured barriers on flat faces, mostly of metals, r²SCAN+rVV10's median error is 26% (0.08 eV), more often too high than too low, which misses our mark of 20%. Between cases that share an adatom or a substrate and differ by over 0.1 eV, it has the right order in 169 of 186 pairs, with a mean error of 47% of the mean difference. The measurements have errors too, and those of different laboratories sometimes differ severalfold. Only 9 of them aren't on metals (Ge(001), Si(001), TiO2(110), graphene), and there the median error is 31% (0.09 eV), or 26% in PBEsol.", "Against 26 measured adsorption energies of metal atoms, nearly all on metals, r²SCAN+rVV10's median error is 26% (0.53 eV; always guessing the measured median gives 15%), and it binds too strongly in 21. That misses our mark of 10%.", "A harder search from other starts, begun on another potential, was made for 10 random cases of this sort. It changed 1 of 8 barriers by over 0.03 eV (+0.03 eV), and 1 more had a value in only one of the searches. Rearranged structures are only met by chance, and it met one over 0.1 eV below the usual search's lowest in none of those cases. In one its lowest site was 0.4 eV (15%) higher.", "In 5 random cases on sheets, a wider cell changed barriers by a mean of 0.01 eV (2% of their mean size) and at most 0.02 eV, and adsorption energies by a mean of 0.03 eV (1% of their mean size) and at most 0.08 eV. In 1 case the larger cell gave no barrier."], "meanings": "An adsorption energy is from the clean slab and the free atom, and is negative where the atom binds. A barrier for hopping is the highest saddle on the lowest route that was found from the adatom's lowest site to a copy of it, less that site's energy. A structure counts as rearranged, and not as a site, if an atom of the slab has left its place, or if the adatom lies over 2 Å below where it would touch the slab from above (by covalent radii).", "doubts": ["Some of these results are doubtful; see the notes after them."], "energies_eV": {"barrier for hopping, in the easiest direction": {"r²SCAN+rVV10": 0.006, "rev-vdW-DF2": 0.315, "PBEsol": 0.531}, "adsorption energy": {"r²SCAN+rVV10": -0.346, "rev-vdW-DF2": -0.707, "PBEsol": -1.038}}, "agreement_between_methods": ["The barrier for hopping spans 0.525 eV among these 3 methods, or 185% of their mean size.", "The adsorption energy spans 0.692 eV among these 3 methods, or 99% of their mean size.", "They agree on the sign of each energy that more than one of them gives."], "rates_per_second": {"about": "At 25, 100, 250 and 400 °C, for crossing one copy of that saddle from the site that its barrier counts from, by transition-state theory with no tunnelling or recrossing. The prefactors haven't been checked against measurements, and an error of 0.1 eV in a barrier changes a rate 49-fold at 25 °C and 5.6-fold at 400 °C.", "hopping, in the easiest direction": {"prefactor": "6.2e12, 7.8e12, 1.1e13, 1.4e13 (assumed to be kT/h, so these rates may be tenfold off or more)", "note": "The barrier is under 3 kT from 25 °C in r²SCAN+rVV10. The motion is then no longer by separate hops, and the rate is only a scale.", "r²SCAN+rVV10": "4.9e12, 6.5e12, 9.5e12, 1.3e13", "rev-vdW-DF2": "2.9e7, 4.3e8, 1.0e10, 6.1e10", "PBEsol": "6.6e3, 5.2e5, 8.4e7, 1.5e9", "fastest_over_slowest": "7.5e8, 1.2e7, 1.1e5, 8.5e3"}}, "routes_in_r²SCAN+rVV10": {"barrier for hopping, in the easiest direction": "Routes of this height span the whole plane. On the corrected potential one of them has 4 moves, of 0.8, 0.6, 0.5 and 0.9 Å, and advances by (2.5, 0.0) Å."}, "sites_and_saddles_in_r²SCAN+rVV10": {"lowest site": {"place": "the site above C", "nearest_neighbours_A": "1 C at 2.45, 1 C at 2.85, 1 C at 2.89, 1 C at 2.90", "height_over_the_clean_slab's_outermost_atom_A": 2.5, "most_displaced_atom_of_the_slab": "C, by 0.06 Å", "adatom's_Bader_charge_e": 0.31, "adatom's_Hirshfeld_moment_muB": 5.27, "cell's_moment_muB": 5.91, "change_in_the_work_function_eV": -0.22, "atoms_around_the_adatom_A": "Mo 0.00 0.00 0.00; C -0.06 0.02 -2.45; C 1.20 -0.71 -2.48; C -0.06 1.47 -2.48; C -1.31 -0.71 -2.48; C 2.44 0.02 -2.50; C 1.19 -2.14 -2.50; C 1.19 2.18 -2.50; C -1.31 -2.14 -2.50; C -1.30 2.18 -2.50; C -2.55 0.02 -2.50; C 2.44 1.46 -2.50; C -0.06 -2.86 -2.50; C -2.55 1.46 -2.50"}, "saddle of the hop": {"energy_over_the_lowest_site_eV": 0.006, "place": "a bond's middle", "nearest_neighbours_A": "1 C at 2.51, 1 C at 2.52", "height_over_the_clean_slab's_outermost_atom_A": 2.45, "most_displaced_atom_of_the_slab": "C, by 0.04 Å", "adatom's_Bader_charge_e": 0.34, "adatom's_Hirshfeld_moment_muB": 5.2, "cell's_moment_muB": 5.74, "change_in_the_work_function_eV": -0.26, "adatom's_rough_share_of_the_motion_along_the_path": 0.97, "atoms_around_the_adatom_A": "Mo 0.00 0.00 0.00; C 0.00 0.70 -2.41; C 0.00 -0.75 -2.41; C -1.25 1.42 -2.44; C 1.26 1.42 -2.44; C -1.25 -1.47 -2.44; C 1.26 -1.47 -2.44; C -2.49 0.69 -2.45; C 2.50 0.69 -2.45; C -2.49 -0.75 -2.45; C 2.50 -0.75 -2.45; C -1.25 2.85 -2.45; C 1.25 2.85 -2.45; C -1.25 -2.91 -2.45; C 1.25 -2.91 -2.45"}}, "in_the_other_searches": {"rev-vdW-DF2": {"lowest site": {"place": "a hexagon's centre", "nearest_neighbours_A": "6 C at 2.21", "size_of_the_adatom's_moment_muB": 0.0}, "saddle of the easiest hop": {"place": "a hexagon's centre", "nearest_neighbours_A": "6 C at 2.42", "size_of_the_adatom's_moment_muB": 3.93}}, "PBEsol": {"lowest site": {"place": "a hexagon's centre", "nearest_neighbours_A": "6 C at 2.19", "size_of_the_adatom's_moment_muB": 0.0}, "saddle of the easiest hop": {"place": "0.6 Å from a hexagon's centre", "nearest_neighbours_A": "1 C at 2.32, 1 C at 2.33, 1 C at 2.64, 1 C at 2.65", "size_of_the_adatom's_moment_muB": 4.59}}}, "clean_surface": {"work_function_eV": {"r²SCAN+rVV10": 4.4, "rev-vdW-DF2": 4.52, "PBEsol": 4.44}}, "free_atom": {"moment_muB": {"r²SCAN+rVV10": 6.0, "rev-vdW-DF2": 6.0, "PBEsol": 6.0}}, "notes_on_the_results": {"doubts": ["The search in rev-vdW-DF2 ended with a site or path that DFT hadn't converged and that might change a barrier.", "rev-vdW-DF2 converged on a lower saddle than the one given, which the search's last paths don't include, so it may have missed a lower route.", "In rev-vdW-DF2 and PBEsol the spin differs between a site and its saddle. The barrier assumes that it changes freely, and a crossing of the two states elsewhere on the path could lie higher.", "The methods give the adatom unlike spins at its lowest site, with 5.3 μB in r²SCAN+rVV10, 0.0 μB in rev-vdW-DF2 and 0.0 μB in PBEsol."]}, "run_times": ["r²SCAN+rVV10 scan of a sheet's lattice constant in the DFT code (2 atoms): 6 s on 8 vCPUs (AMD EPYC).", "r²SCAN+rVV10 relaxation of a clean slab (50 atoms): 68 s on 16 vCPUs (AMD EPYC).", "search for sites and paths on the learned potential PET-MAD-S v1.6.0 (51 atoms): 100 s on 8 vCPUs (AMD EPYC).", "r²SCAN+rVV10 single points that steer the search in the DFT code, 6 runs (51 atoms): 74 to 475 s each on 16 vCPUs (AMD EPYC, AMD EPYC 9755, Intel Xeon, Intel Xeon 6975P-C).", "search for sites and paths on the learned potential PET-OMat-S v1.0.0, corrected to the DFT points so far, 20 runs (51 atoms): 75 to 384 s each on 8 vCPUs (AMD EPYC, Intel Xeon).", "r²SCAN+rVV10 points that settle a minimum, and its search for lower states, in the DFT code, 2 runs (51 atoms): 155 to 520 s each on 16 vCPUs (AMD EPYC, Intel Xeon).", "r²SCAN+rVV10 points that settle a saddle, and its search for lower states, in the DFT code, 2 runs (51 atoms): 492 to 506 s each on 16 vCPUs (AMD EPYC).", "r²SCAN+rVV10 single point of a clean slab, with the search for lower states, in the DFT code (50 atoms): 101 s on 16 vCPUs (AMD EPYC 9755).", "r²SCAN+rVV10 states of a free atom in the DFT code (1 atoms): 25 s on 8 vCPUs (AMD EPYC).", "r²SCAN+rVV10 single points for the adatom's vibrations in the DFT code, 2 runs (51 atoms): 250 to 314 s each on 16 vCPUs (AMD EPYC 9755, Intel Xeon 6975P-C).", "rev-vdW-DF2 scan of a sheet's lattice constant in the DFT code (2 atoms): 8 s on 8 vCPUs (AMD EPYC).", "rev-vdW-DF2 relaxation of a clean slab, 2 runs (50 atoms): 16 to 92 s each on 16 vCPUs (AMD EPYC, AMD EPYC 9755).", "rev-vdW-DF2 single point of a clean slab, with the search for lower states, in the DFT code (50 atoms): 80 s on 16 vCPUs (AMD EPYC 9755).", "rev-vdW-DF2 states of a free atom in the DFT code (1 atoms): 18 s on 8 vCPUs (AMD EPYC).", "rev-vdW-DF2 points that settle a saddle, and its search for lower states, in the DFT code, 5 runs (51 atoms): 169 to 783 s each on 16 vCPUs (AMD EPYC, Intel Xeon).", "rev-vdW-DF2 points that settle a minimum, and its search for lower states, in the DFT code, 4 runs (51 atoms): 123 to 477 s each on 16 vCPUs (AMD EPYC, Intel Xeon).", "rev-vdW-DF2 single points that steer the search in the DFT code (51 atoms): 78 s on 16 vCPUs (AMD EPYC 9755).", "rev-vdW-DF2 points that settle a saddle, and its search for lower states, in the DFT code, 2 runs (51 atoms): 52 to 77 s each on one H100.", "PBEsol scan of a sheet's lattice constant in the DFT code (2 atoms): 5 s on 8 vCPUs (AMD EPYC).", "PBEsol relaxation of a clean slab, 2 runs (50 atoms): 7 to 94 s each on 16 vCPUs (AMD EPYC, AMD EPYC 9755).", "PBEsol single point of a clean slab, with the search for lower states, in the DFT code (50 atoms): 57 s on 16 vCPUs (AMD EPYC 9755).", "PBEsol states of a free atom in the DFT code (1 atoms): 10 s on 8 vCPUs (AMD EPYC).", "PBEsol points that settle a saddle, and its search for lower states, in the DFT code, 4 runs (51 atoms): 305 to 512 s each on 16 vCPUs (AMD EPYC, Intel Xeon).", "PBEsol points that settle a minimum, and its search for lower states, in the DFT code, 4 runs (51 atoms): 156 to 374 s each on 16 vCPUs (AMD EPYC, Intel Xeon).", "PBEsol single points that steer the search in the DFT code (51 atoms): 94 s on 16 vCPUs (AMD EPYC 9755).", "r²SCAN+rVV10 points that settle a minimum, and its search for lower states, in the DFT code (51 atoms): 50 s on one H100."]}